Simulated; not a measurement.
{"formula": "AgAuTeSe3", "space_group": "P2_1/m", "property": "point defect", "of": {"defect": "Sb on Se's site", "site": ["Se", "4f", 0.0628, 0.0102, 0.2923]}, "method": {"name": "HSE06 supercell at one k-point, with the atoms held where r²SCAN+rVV10 left them after a search in PBEsol, and corrected for its size", "program": "VASP 6.6.1, with our DFT code for the band gap and the permittivities, our DFT code for the step to the valence-band top, and pydefect 0.10.1 for the correction", "known_error": "Only two deep acceptors' levels were checked, which were 0.06 and 0.13 eV deeper than measured; those tests had no host whose gap r²SCAN closes. Any check of this hybrid's levels against measurement, here or in the notes, used r²SCAN's step from the supercell's highest filled level to the valence-band top. None was repeated with the hybrid's own step, which is used here. That step is calculated in our DFT code, and is taken to be the same in VASP. At its one k-point the perfect supercell has relaxed to a structure that differs by 0.07 Å (root mean square) from the crystal's own cell. The band edges are that cell's, and the supercell's may differ, so the levels' places in the gap are less sure."}, "notes": ["Only the nearest neighbours are listed, so longer bonds may be left out.", "The remaining notes are on the crystal's structure and ground state.", "r²SCAN+rVV10 puts Cu's and Ag's filled d levels too high, so such a compound's gap is typically 0.6 to 1.1 eV too narrow, and can close."], "caution": "Some of these results are doubtful; see the notes after them.", "values": {"host_band_gap_eV": 0.22, "stable_charges": [0, -1], "transition_levels": [{"charges": "0/-1", "above_valence_band_eV": null, "below_conduction_band_eV": null}]}, "structure": {"cell": {"a": 4.437, "b": 7.856, "c": 8.646, "beta": 96.69}, "sites": [["Ag", "2e", 0.4893, 0.25, 0.6482], ["Au", "2a", 0, 0, 0], ["Te", "2e", 0.3828, 0.25, 0.9502], ["Se", "2e", 0.3977, 0.25, 0.35], ["Se", "4f", 0.0628, 0.0102, 0.2923]], "relaxed_in": "r²SCAN+rVV10", "starting_structure": "a calculated one, made by putting other elements into a structure from the Materials Project or the Crystallography Open Database and relaxing it with the learned potential PET-OMat"}, "ground_state": {"method": "r²SCAN+rVV10", "program": "our DFT code", "energy_above_hull_meV_per_atom": 36, "magnetic_order": "none"}, "notes_on_the_results": {"notes": ["Charges from +1 to −3 were calculated, in a supercell of 48 atoms whose images lie 11.6 Å apart. There, at one mean-value k-point, away from Γ, VASP relaxed 18 defect structures with PBEsol, and then, with r²SCAN+rVV10, the best at each charge that the defect held. A relaxation stops, often at its first step in the second functional, once it is predicted to gain under 4 meV more in the first or 8 meV in the second, and that gain is counted. One that runs out of steps may have up to 50 meV left. The size correction (after Kumagai and Oba) uses a static permittivity of 11 to 28 by axis, from our DFT code's perturbation theory with r²SCAN. That functional gives this crystal next to no gap, so the permittivity is a rough one, from a coarse k-mesh that avoids the points of high symmetry, and with the response to a field in HSE06. Of two sites it is on the one that is lowest at a charge of −1, by 0.14 eV in PBEsol. Its other charges were started only there, and on another site its levels may differ.", "VASP then ran HSE06 on two of the defect's structures and on the perfect cell, with the atoms held. Those are the states that were stable in r²SCAN or might become so, and the hybrid hasn't tested any other charge. The valence-band top is the perfect cell's highest level, moved by HSE06's own step from its k-point to the true top, and the gap of 0.2 eV is HSE06's by our DFT code. Spin–orbit coupling is left out, and may narrow that gap by up to a few tenths of an eV. The step from the perfect cell's highest filled level to the valence-band top is 0.58 eV, by two HSE06 runs in our DFT code on r²SCAN+rVV10's structures: the perfect supercell at its one k-point, and the crystal's own cell on a k-mesh. Having only one k-point shifts that level, usually downwards through the exact exchange, and counting the step from it cancels that error.", "A carrier that is widely spread in r²SCAN isn't shown to be localised in the hybrid. In so small a cell its exchange with itself and the size correction then make its level too deep, so that isn't settled. In our tests such acceptors came out 0.15 to 0.35 eV deeper than measured.", "As the Fermi level rises through the gap, the defect's charge goes from 0 to −1. (0/−1) isn't settled, and came out 0.05 eV above the valence-band top and 0.17 eV below the conduction-band bottom. No positive state was found to be stable in the gap.", "Counting from the valence-band top, the study from r²SCAN+rVV10's energies, in the same gap, has (0/−1) shallow, about 0.017 eV from the valence-band top by a hydrogen-like model.", "At a charge of −1, it has 2 Se at 2.67 to 3.18 Å, 1 Au at 2.71 Å and 2 Ag at 2.95 to 3.09 Å, where Se had 1 Se at 2.42 Å, 1 Au at 2.51 Å and 2 Ag at 2.86 to 3.28 Å, and lies 0.3 Å off the site. At a charge of 0, with one unpaired electron and 40% of the atoms' spin on one Sb, it has 1 Se at 2.67 Å, 1 Au at 2.70 Å and 2 Ag at 2.96 to 3.11 Å, where Se had 1 Se at 2.42 Å, 1 Au at 2.51 Å and 2 Ag at 2.86 to 3.28 Å."]}, "run_times": {"this_property": ["Our DFT code, r²SCAN single point, 2 runs (12 atoms): 9 s (45 k-points) and 44 s (300 k-points) on 4 vCPUs (Intel Xeon 6975P-C).", "Our DFT code, r²SCAN single point with band energies, 3 runs (12 atoms): from 22 s (160 k-points, bands at 10 k-points) to 40 s (160 k-points, bands at 248 k-points) on 4 vCPUs, summing to 85 s.", "Our DFT code, HSE06 single point with band energies (12 atoms, 54 k-points, bands at 7 k-points): 5.2 min on 16 vCPUs (Intel Xeon Platinum 8488C).", "Our DFT code, HSE06 single point (12 atoms, 54 k-points): 3.8 min on 16 vCPUs (AMD EPYC).", "Our DFT code, r²SCAN DFPT permittivity and Born charges with their ground state, stopped by an error (12 atoms, 45 k-points): 6.9 min on 16 vCPUs (Intel Xeon).", "Our DFT code, HSE06 DFPT permittivity and Born charges with their ground state (12 atoms, 45 k-points): 31 min on 32 vCPUs (AMD EPYC).", "Our DFT code, r²SCAN DFPT Γ-point phonons with their ground state (12 atoms, 45 k-points): 69 min on 4 vCPUs (Intel Xeon 6975P-C).", "pydefect, finite-size charge corrections, 19 runs: 1 to 3 s each on 4 vCPUs (AMD EPYC), summing to 39 s.", "Our DFT code, HSE06 single point of the perfect supercell for the step to the valence-band top (48 atoms, 1 k-point): 36 s on 16 vCPUs (Intel Xeon).", "Our DFT code, HSE06 single point with band edges for the step to the valence-band top (12 atoms, 72 k-points): 46 s on 16 vCPUs (Intel Xeon).", "Its runs, timed or not, include those on the perfect crystal, and the semilocal search for the defect's structures."]}}